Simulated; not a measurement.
{"formula": "MgSiO3", "space_group": "Pnma", "property": "point defect", "of": {"defect": "Li on Mg's site"}, "method": {"name": "r²SCAN supercell at one k-point, searched from several starting structures in PBEsol, corrected for its size, and set against HSE06's band edges", "program": "VASP 6.6.1, with our DFT code for the band edges and the permittivity, and pydefect 0.10.1 for the correction", "known_error": "Twenty-four acceptors' levels were 0.26 eV from measured ones on average, and mostly too deep, and localised holes were up to 0.8 eV too deep; formation energies were 0.5 eV off for Schottky and Frenkel pairs, nearly all in halides, and a like calculation of neutral oxygen vacancies was 0.8 eV off."}, "notes": ["Charges from +1 to −1 were calculated, in a supercell of 80 atoms whose images lie 9.5 Å apart. There, at one mean-value k-point, away from Γ, VASP relaxed ten defect structures with PBEsol, and then, with r²SCAN, the best at each charge that the defect held. A relaxation stops, often at its first step in the second functional, once it is predicted to gain under 4 meV more in the first or 8 meV in the second, and that gain is counted. One that runs out of steps may have up to 50 meV left. The size correction (after Kumagai and Oba) uses a static permittivity of 13 to 24 by axis.", "The remaining notes are on the crystal's structure and ground state.", "The measured crystal that matches it was made under high pressure, and may be only metastable at normal pressure.", "A real form can lie above another if it is made at high pressure or temperature. DFT can also misrank two forms, as r²SCAN puts rutile above anatase, and hcp Co above bcc.", "The gap in r²SCAN is typically 20 to 30% too narrow, by our tests."], "caution": "Some of these results are doubtful; see the notes after them.", "structure": {"cell": {"a": 4.933, "b": 6.899, "c": 4.774}, "sites": [["Mg", "4c", 0.0576, 0.25, 0.4849], ["Si", "4a", 0, 0, 0], ["O", "4c", 0.466, 0.25, 0.6034], ["O", "8d", 0.2015, 0.5534, 0.6965]], "relaxed_in": "r²SCAN", "starting_structure": "a measured one from the Crystallography Open Database"}, "values": {"host_band_gap_eV": 7.93, "stable_charges": [0, -1], "further_charges_may_be_stable": true, "transition_levels": [{"charges": "0/-1", "above_valence_band_eV": 1.47, "below_conduction_band_eV": 6.46, "kind": "hole localised at the defect"}], "formation_energy_with_fermi_level_at_valence_band_top_eV": {"+1": 1.78, "0": 1.36, "-1": 2.83}, "formation_energy_with_fermi_level_in_mid_gap_eV": -1.14, "growth_for_these_energies": {"favours_the_defect": "most", "chemical_potentials_from_elements_at_0_K_eV": {"Li": -3.14, "Mg": -5.14}, "in_equilibrium_with": ["the phases into which the crystal would decompose, in its place", "O₂ gas at 1000 K and 1 bar", "solid SiO₂ from the Materials Project", "solid Mg₂SiO₄ from the Materials Project", "solid Li₂Si₂O₅ from the Materials Project"]}, "unpaired_electrons": {"0": 1, "-1": 0}, "capture_of_a_carrier": {"charge_before": 0, "captures": "electron", "zero_phonon_line_eV": 6.47, "relaxation_energy_eV": 1.53, "mean_phonon_energy_meV": 80, "huang_rhys_factor": 19.0, "classical_barrier_to_nonradiative_capture_eV": 4.0, "emission_peak_if_radiative_eV": 4.94, "emission_width_at_300_K_eV": 0.86}}, "ground_state": {"method": "r²SCAN", "program": "our DFT code", "energy_above_hull_meV_per_atom": 201, "magnetic_order": "none"}, "notes_on_the_results": {"notes": ["Aligned by the mean electrostatic potential, HSE06's valence-band top lies 0.93 eV below r²SCAN's, and its conduction-band bottom 0.14 eV above r²SCAN's, whose gap is 6.87 eV with the supercell's settings. Unless it is said below, a deep level stays put while those edges move, so its depth changes by that edge's shift.", "At the level (0/−1) the hole is localised on a single O (one with 1 Li, 1 Mg and 2 Si neighbours). Its energy is taken from the orbital that it empties, in the distorted cell with that orbital filled, since r²SCAN would spread it out, and moves with the valence-band top from r²SCAN to HSE06. It isn't known whether the defect can turn positive, since no starting structure put a second hole into the first one's distortion.", "At a charge of −1, it has 8 O at 1.97 to 2.49 Å, where Mg had 8 O at 2.02 to 2.43 Å. At a charge of 0 the defect has the localised hole. 76% of its orbital is on one O. The O's 2 bonds to Si, of 1.77 Å, lengthen by 0.13 Å, its bond to Mg, of 2.00 Å, lengthens by 0.05 Å, and its bond to Li, of 2.17 Å, lengthens by 0.30 Å.", "At a charge of +1 it or the atoms near it can rearrange, but the best such structure that was found misses being stable by 0.42 eV where it comes nearest: it has 8 O at 1.89 to 2.55 Å, where Mg had 8 O at 2.02 to 2.43 Å, and lies 0.3 Å off the site, and one O atom has moved 0.9 Å off its site, and two O have formed a bond of 1.55 Å.", "These energies put the crystal 194 meV per atom above its competing phases of other formulas, so it is taken as level with them, which narrows the chemical potentials' range or fixes them.", "At a charge of 0 the defect can capture an electron from the conduction-band bottom, which frees 6.47 eV. The atoms then move, by 1.5 amu^½ Å in mass-weighted distance, and give 1.53 eV to phonons, so the emission peaks at 4.94 eV. Of that relaxation, 0.52 eV is the correction for the cell's size, mostly for the ions' polarisation beyond it. The motion and its forces are only those within the cell. By the forces that set off that motion, the phonons' mean energy is 80 meV, and so the Huang–Rhys factor is 19. That makes the band 0.82 eV wide at half its height in the cold, and 0.86 eV at 300 K. The two states' parabolas cross 4.0 eV up, which is the classical barrier to capture without light. Any error in HSE06's gap passes into these energies. Stiff modes rule the phonons' mean energy, so the Huang–Rhys factor is a lower bound. In our tests in GaN, this method's emission peaks were 0.15 to 0.9 eV too low.", "By this method a hole also traps itself in the perfect crystal, by 0.83 eV, so no more than the rest of its depth binds it to the defect.", "O₂ is taken as no richer than at 1000 K and 1 bar, and all else is at 0 K. With the Fermi level less than 5.10 eV below the conduction-band bottom its energy is below zero, so it would form until it had pushed the Fermi level back. No growth is in equilibrium with so unstable a crystal. Its own atoms' chemical potentials are on average 0.19 eV higher than those that are used, and one element's may be many times that, which would shift the formation energies, but not the levels.", "Only the nearest neighbours are listed, so longer bonds may be left out. HSE06 often makes so wide a gap too narrow, by a few tenths of an eV or, in the widest, by over 2 eV, so levels may lie further from one edge or both than is given, and one just inside the true gap may be missed. The edges' error also passes into the formation energies of charged states, and of those with a shallow or localised carrier.", "The remaining notes are on the crystal's structure and ground state.", "The crystal lies 201 meV per atom above another structure of this formula, a measured one (COD 1548551) in space group P2_1/c."]}, "run_times": {"this_property": ["Our DFT code, r²SCAN single point (20 atoms, 72 k-points): 11 s on 4 vCPUs (Intel Xeon).", "Our DFT code, HSE06 single point with band energies (20 atoms, 32 k-points, bands at 1 k-point): 34 s on 16 vCPUs (Intel Xeon).", "Our DFT code, r²SCAN single point with band energies (20 atoms, 108 k-points, bands at 4 k-points): 12 s on 4 vCPUs (Intel Xeon).", "Our DFT code, r²SCAN DFPT Γ-point phonons, permittivity and Born charges with their ground state (20 atoms, 72 k-points, further k-points of its own for the field's response): 28 s on 16 vCPUs (AMD EPYC).", "pydefect, finite-size charge corrections, 19 runs: 2 s each on 4 vCPUs (Intel Xeon), summing to 38 s.", "Its runs, timed or not, include those on the perfect crystal, and any on an element, but not those behind its hull of competing phases."]}}